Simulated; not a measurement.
{"formula": "HgGa2Se2", "space_group": "R-3m", "property": "Bader charges", "method": {"name": "r²SCAN+rVV10, with Bader's analysis of the density", "program": "our DFT code", "known_error": "In our tests on over 100 crystals, our DFT code's and VASP's mean charges of an element differed by 0.01 e in the median, and by about 0.3 e at most, in perchlorates, where our DFT code's match a calculation with all the electrons."}, "notes": ["A Bader charge is not an oxidation state: in a salt it's usually smaller, and in an alloy it also counts how the atoms share the space.", "Our own script averages the atoms' charges, and gives any maximum of the density on a bond between two like atoms of a non-metal or metalloid to those atoms.", "The values leave out spin–orbit coupling.", "The remaining notes are on the crystal's structure and ground state.", "The gap in r²SCAN+rVV10 is typically 20 to 30% too narrow, by our tests."], "values": {"mean_charges_e": {"Hg": 0.01, "Ga": 0.73, "Se": -0.73}, "mean_basin_volumes_Å3": {"Hg": 37.3, "Ga": 17.1, "Se": 30.2}}, "structure": {"cell": {"a": 3.741, "c": 32.622}, "sites": [["Hg", "3a", 0, 0, 0], ["Ga", "6c", 0, 0, 0.4628], ["Se", "6c", 0, 0, 0.2396]], "relaxed_in": "r²SCAN+rVV10", "starting_structure": "a calculated one from the Alexandria database"}, "ground_state": {"method": "r²SCAN+rVV10", "program": "our DFT code", "energy_above_hull_meV_per_atom": 48, "magnetic_order": "none"}, "notes_on_the_results": {"notes": ["The remaining notes are on the crystal's structure and ground state.", "The crystal's relaxation began in space group C2/m with 5 atoms in the primitive cell, and ended within 0.03 Å of the higher symmetry of space group R-3m."]}, "run_times": {"this_property": ["Our DFT code, r²SCAN+rVV10 single point with Bader charges (5 atoms, 300 k-points): 23 s on 4 vCPUs (AMD EPYC)."]}}